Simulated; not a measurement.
{"formula": "CsAgMnTe3", "space_group": "P2_1/m", "property": "Bader charges", "method": {"name": "r²SCAN+rVV10, with Bader's analysis of the density", "program": "our DFT code", "known_error": "In our tests on over 100 crystals, our DFT code's and VASP's mean charges of an element differed by 0.01 e in the median, and by about 0.3 e at most, in perchlorates, where our DFT code's match a calculation with all the electrons."}, "notes": ["Sites are numbered by element in the order of the structure's list, and are given only where an element's atoms differ by 0.05 e or more.", "A Bader charge is not an oxidation state: in a salt it's usually smaller, and in an alloy it also counts how the atoms share the space.", "Our own script averages the atoms' charges, and gives any maximum of the density on a bond between two like atoms of a non-metal or metalloid to those atoms.", "Electrons between the atoms, as in an electride, count as an atom's unless the density has a maximum there.", "The values leave out spin–orbit coupling.", "The remaining notes are on the crystal's structure and ground state.", "r²SCAN+rVV10 can give a metal moments that are too large, or that the real one lacks, and can choose the wrong order."], "caution": "The crystal's structure or ground state is in some doubt; see the notes after the results.", "structure": {"cell": {"a": 9.233, "b": 4.149, "c": 10.759, "beta": 113.03}, "sites": [["Cs", "2e", 0.248, 0.25, 0.283], ["Ag", "2e", 0.0605, 0.25, 0.5986], ["Mn", "2e", 0.688, 0.25, 0.1487], ["Te", "2e", 0.1257, 0.25, 0.8772], ["Te", "2e", 0.5202, 0.25, 0.8744], ["Te", "2e", 0.7365, 0.25, 0.4181]], "relaxed_in": "r²SCAN+rVV10", "starting_structure": "a calculated one from the Alexandria database"}, "values": {"mean_charges_e": {"Cs": 0.76, "Ag": 0.1, "Mn": 0.92, "Te": -0.59}, "charges_of_unlike_sites_e": {"Te1": -0.69, "Te2": -0.5, "Te3": -0.59}, "mean_basin_volumes_Å3": {"Cs": 38.0, "Ag": 21.0, "Mn": 12.8, "Te": 39.3}}, "ground_state": {"method": "r²SCAN+rVV10", "program": "our DFT code", "energy_above_hull_meV_per_atom": 92, "magnetic_order": "ferromagnetic", "kind_of_order_is_decided_in_this_method": false}, "notes_on_the_results": {"notes": ["The remaining notes are on the crystal's structure and ground state.", "The magnetic order is undecided, since the lowest states are too close to rank with confidence."]}, "run_times": {"this_property": ["Our DFT code, r²SCAN+rVV10 single point with Bader charges (12 atoms, 288 k-points, spin-polarised): 2.4 min on 16 vCPUs (Intel Xeon)."]}}